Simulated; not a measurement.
{"formula": "MgPtSi", "space_group": "Pnma", "property": "Bader charges", "method": {"name": "r²SCAN, with Bader's analysis of the density", "program": "our DFT code", "known_error": "In our tests on over 100 crystals, our DFT code's and VASP's mean charges of an element differed by 0.01 e in the median, and by about 0.3 e at most, in perchlorates, where our DFT code's match a calculation with all the electrons."}, "notes": ["A Bader charge is not an oxidation state: in a salt it's usually smaller, and in an alloy it also counts how the atoms share the space.", "Our own script averages the atoms' charges, and gives any maximum of the density on a bond between two like atoms of a non-metal or metalloid to those atoms.", "Electrons between the atoms, as in an electride, count as an atom's unless the density has a maximum there.", "The values leave out spin–orbit coupling."], "values": {"mean_charges_e": {"Mg": 1.65, "Pt": -2.12, "Si": 0.46}, "mean_basin_volumes_Å3": {"Mg": 5.7, "Pt": 27.5, "Si": 14.8}}, "structure": {"cell": {"a": 6.537, "b": 4.076, "c": 7.207}, "sites": [["Mg", "4c", 0.0066, 0.25, 0.1819], ["Pt", "4c", 0.1755, 0.25, 0.5666], ["Si", "4c", 0.299, 0.25, 0.8815]], "relaxed_in": "r²SCAN", "starting_structure": "a calculated one from the Materials Cloud three-dimensional crystals database, as copied in the data set Massive Atomic Diversity"}, "ground_state": {"method": "r²SCAN", "program": "our DFT code", "energy_above_hull_meV_per_atom": 2, "magnetic_order": "none"}, "run_times": {"this_property": ["Our DFT code, r²SCAN single point with Bader charges (12 atoms, 450 k-points): 29 s on 4 vCPUs (AMD EPYC)."]}}